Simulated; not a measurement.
{"formula": "Gd", "space_group": "P6_3/mmc", "property": "relaxed structure and ground state", "method": {"name": "optB86b-vdW", "program": "VASP 6.6.1", "in_general": "The crystal is relaxed with density functional theory in VASP, a plane-wave PAW code, using optB86b-vdW, a nonlocal van der Waals functional, with spin. DFT starts from a learned potential's guess (PET-MAD or PET-OMat) where that lies near the starting structure, and from the starting structure too where the guess goes far. A few collinear magnetic orders are tried wherever a moment survives, and the relaxation keeps the starting symmetry unless such an order lowers it. All this is at 0 K, for perfectly ordered crystals, without zero-point energy, spin–orbit coupling or a Hubbard U. VASP gives the energies, forces and stresses, and our own optimiser moves the atoms and the cell, with the stress corrected for the finite cutoff."}, "values": {"volume_Å3_per_atom": 31.42, "density_g_per_cm3": 8.31, "formation_energy_eV_per_atom": 0.0, "band_gap_eV": 0.0, "magnetic_order": "antiferromagnetic", "net_spin_moment_μB_per_formula_unit": 0.0, "largest_atomic_spin_moment_μB": 7.22}, "structure": {"cell": {"a": 3.57, "c": 5.695}, "sites": [["Gd", "2c", "1/3", "2/3", 0.25]], "relaxed_in": "optB86b-vdW", "starting_structure": "a measured one from the Crystallography Open Database", "before_relaxation": {"space_group": "P6_3/mmc", "cell": {"a": 3.636, "c": 5.783}, "sites": [["Gd", "2c", "1/3", "2/3", 0.25]]}}, "measured": ["Measured at an unlisted temperature: a = 3.636 Å and c = 5.783 Å (Spedding et al., Acta Crystallographica, 1956; COD 9010991). The relaxed volume is 5.1% smaller."], "notes_on_the_results": {"notes": ["Relaxed Gd: space group P6_3/mmc, 2 atoms in the primitive cell, 31.42 Å³ per atom, 8.31 g/cm³", "Neighbours: Gd has 12 Gd (6 at 3.52 and 6 at 3.57 Å) [anticuboctahedron].", "Formation energy: 0.000 eV per atom, from hcp Gd (space group P6_3/mmc, antiferromagnetic in optB86b-vdW, unlike the real metal).", "Magnetism: antiferromagnetic, with no net moment. Spins are opposed in all of the Gd–Gd pairs at 3.52 Å and in none at 3.57 Å. The spins form alternating (001) layers, 2.8 Å apart. The moments within atomic spheres, whose radii are about 0.4 of each atom's shortest bond and so grow with it, are Gd ±7.22 μB.", "This is the lowest state found from seven collinear starts. On the structure relaxed from parallel spins, rougher runs with fewer k-points give the states these energies in meV per Gd, by the share of Gd–Gd pairs that are opposed: this order (all at 3.54 Å, none at 3.59 Å and all at 5.05 Å), −14.4; parallel, 0; 1/3 at 3.54 Å, 2/3 at 3.59 Å and all at 5.05 Å, +0.2; half at 3.54 Å, 2/3 at 3.59 Å and half at 5.05 Å, +3.1. With each relaxed and with the full k-points, this state lies 16.3 meV per Gd below parallel spins. The list leaves out further states, from +4.7 up.", "Band gap (optB86b-vdW): none, so it is a metal. The density of states at the Fermi level, averaged over about 0.1 eV, is 1.41 per eV per atom."]}, "run_times": {"this_calculation": ["VASP, optB86b-vdW single point, 12 runs (spin-polarised, light settings): from 18 s (2 atoms, 100 k-points) to 7.7 min (8 atoms, 252 k-points) on 16 vCPUs, summing to 23 min.", "The learned potential PET-OMat, finite-difference Hessian to precondition DFT's relaxation, 4 runs (2 atoms): 8 to 13 s each on 4 vCPUs (AMD EPYC), summing to 39 s.", "VASP, optB86b-vdW relaxation, 4 runs (2 atoms, spin-polarised): from 1.8 min (847 k-points, 3 steps) to 5.4 min (2,250 k-points, 3 steps) on 16 vCPUs, summing to 14 min.", "VASP, optB86b-vdW single point with band energies (2 atoms, 2,250 k-points, bands at 155 k-points, spin-polarised): 2.0 min on 16 vCPUs (Intel Xeon).", "Together these used 11 vCPU-hours."]}}